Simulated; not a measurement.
{"formula": "TeO2", "space_group": "Pbca", "property": "core-level shift in X-ray photoemission", "of": {"line": "O 1s", "reference": "IrO₂, in space group 136"}, "method": {"name": "r²SCAN without spin–orbit coupling, with a core electron taken out of one atom in a supercell of 96 atoms, and the valence electrons relaxed (ΔSCF). Our own script subtracts the reference crystal's result", "program": "VASP 6.6.1, with our DFT code and pydefect 0.10.1 for a charged supercell's images", "known_error": "In our tests on 16 lines of oxides with a gap, 11 shifts were 0.4 to 1.5 eV above the measured ones, by 1.1 on average, and the others, which were Ti's and those of the narrow-gap Bi₂O₂Se, were up to 0.8 below them."}, "notes": ["The hole leaves the supercell charged. The screening part includes a correction of +0.37 eV for its periodic images, with the electrons' permittivity of 4.2 to 5.6 that our DFT code gives in r²SCAN.", "Counted from the valence band's top, as the known error's measurements of such crystals are too, a shift tells as much of that top as of the atom's charge. Counted from the Fermi level, as most spectra are, the line would lie higher by up to that top's real distance from the conduction band. The top is r²SCAN's, whose error differs between kinds of state, so a small shift between two crystals with unlike tops may be the functional's.", "The sites of O are numbered as the structure lists them, and a value without a site is the mean over its atoms.", "A positive shift is a higher binding energy than the reference's. The initial-state part is from the level's depth in the ground state, and the screening part is positive where the hole is screened less well than in the reference. Satellites, vibrations and surfaces are left out.", "The level's depth is from the crystal's own cell, and the screening part from two runs of the supercell with the same settings, with the hole and without. There the hole's atom is a species of its own, and the others may have softer PAW files.", "The reference was calculated at its measured structure.", "The remaining notes are on the crystal's structure and ground state.", "A real form can lie above another if it is made at high pressure or temperature. DFT can also misrank two forms, as r²SCAN puts rutile above anatase, and hcp Co above bcc.", "The gap in r²SCAN+rVV10 is typically 20 to 30% too narrow, by our tests."], "structure": {"cell": {"a": 5.359, "b": 5.61, "c": 12.159}, "sites": [["Te", "8c", 0.0205, 0.123, 0.1177], ["O", "8c", 0.139, 0.1697, 0.9715], ["O", "8c", 0.2137, 0.0808, 0.6666]], "relaxed_in": "r²SCAN+rVV10", "starting_structure": "a measured one from the Crystallography Open Database"}, "values": {"binding_energy_from_the_valence_band_top_eV": 528.98, "binding_energy_shift_eV": -1.02, "initial_state_part_eV": -2.27, "screening_part_eV": 1.25, "binding_energy_from_the_valence_band_top_by_site_eV": {"O1": 528.97, "O2": 529.0}, "binding_energy_shift_by_site_eV": {"O1": -1.03, "O2": -1.0}, "initial_state_part_by_site_eV": {"O1": -2.28, "O2": -2.26}, "screening_part_by_site_eV": {"O1": 1.26, "O2": 1.25}, "counted_from": "the valence band's top", "reference_counted_from": "the Fermi level"}, "ground_state": {"method": "r²SCAN+rVV10", "program": "our DFT code", "energy_above_hull_meV_per_atom": 7, "magnetic_order": "none"}, "notes_on_the_results": {"notes": ["The remaining notes are on the crystal's structure and ground state.", "The crystal lies 7 meV per atom above another structure of this formula, a measured one (COD 1530871) in space group P4_32_12, whose strongest bonds, judged by their lengths, form a three-dimensional network."]}, "run_times": {"this_property": ["Our DFT code, r²SCAN DFPT permittivity and Born charges with their ground state (24 atoms, 60 k-points, further k-points of its own for the field's response): 23 s on 16 vCPUs (AMD EPYC).", "pydefect, image-charge correction: 1 s on 4 vCPUs (Intel Xeon).", "Its runs, timed or not, include those on its reference."]}}